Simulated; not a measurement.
{"formula": "BaTiTeO6", "space_group": "P312", "property": "infrared spectrum", "method": {"name": "r²SCAN, from the harmonic vibrations at Γ and the Born charges", "program": "dft", "known_error": "In our tests of r²SCAN on 200 measured infrared and Raman lines of 41 crystals, half of the frequencies were within 1.6% and nine in ten within 7%, soft ones worst, but no intensity was compared with a measurement."}, "notes": ["By symmetry, the optical modes are 3A1, seen in Raman spectra alone; 5A2, seen in infrared spectra alone; and 8E, seen in both Raman and infrared spectra.", "Only a few kinds of bond are examined in naming a mode's motion, so it may also stretch others.", "The lines are at their harmonic, transverse frequencies. Stability away from Γ wasn't calculated. Intensities are areas, averaged over directions and for a mole of the formula as it's written. A relative one has the largest as 100, and is null where symmetry forbids the line. Brackets give the direction of the field that is absorbed. Only the main shares of the kinetic energy are given.", "The values leave out spin–orbit coupling.", "The remaining notes are on the crystal's structure and ground state.", "The gap in r²SCAN is typically 20 to 30% too narrow, by our tests."], "caution": "Some of these results are doubtful; see the notes after them.", "values": {"infrared_active_lines": 13, "strongest_line_cm-1": 424, "its_intensity_km_per_mol": 2006, "total_intensity_km_per_mol": 7745, "highest_polar_longitudinal_frequency_cm-1": 723, "lines": [{"frequency_cm-1": 94, "symmetry": "E (⊥ c)", "relative_intensity": 7, "raman_active": true, "kinetic_energy": "Ba 66%, Te 16%"}, {"frequency_cm-1": 102, "symmetry": "A2 (∥ c)", "relative_intensity": 7, "raman_active": false, "kinetic_energy": "Ba 48%, Te 29%, O 20%"}, {"frequency_cm-1": 146, "symmetry": "A2 (∥ c)", "relative_intensity": 0, "raman_active": false, "kinetic_energy": "Ti 60%, Te 16%"}, {"frequency_cm-1": 195, "symmetry": "E (⊥ c)", "relative_intensity": 2, "raman_active": true, "kinetic_energy": "O 99%"}, {"frequency_cm-1": 242, "symmetry": "A2 (∥ c)", "relative_intensity": 2, "raman_active": false, "kinetic_energy": "O 82%"}, {"frequency_cm-1": 273, "symmetry": "A1", "relative_intensity": null, "raman_active": true, "kinetic_energy": "O 100%"}, {"frequency_cm-1": 317, "symmetry": "E (⊥ c)", "relative_intensity": 84, "raman_active": true, "kinetic_energy": "O 80%"}, {"frequency_cm-1": 365, "symmetry": "E (⊥ c)", "relative_intensity": 19, "raman_active": true, "kinetic_energy": "Ti 63%, Te 20%, O 16%"}, {"frequency_cm-1": 424, "symmetry": "E (⊥ c)", "relative_intensity": 100, "raman_active": true, "kinetic_energy": "O 88%", "motion": "stretches Ti–O"}, {"frequency_cm-1": 489, "symmetry": "E (⊥ c)", "relative_intensity": 80, "raman_active": true, "kinetic_energy": "O 92%", "motion": "stretches Ti–O"}, {"frequency_cm-1": 549, "symmetry": "A2 (∥ c)", "relative_intensity": 24, "raman_active": false, "kinetic_energy": "O 81%", "motion": "stretches Ti–O"}, {"frequency_cm-1": 562, "symmetry": "E (⊥ c)", "relative_intensity": 20, "raman_active": true, "kinetic_energy": "O 95%", "motion": "stretches Te–O"}, {"frequency_cm-1": 618, "symmetry": "A2 (∥ c)", "relative_intensity": 31, "raman_active": false, "kinetic_energy": "O 78%, Te 16%", "motion": "stretches Te–O"}, {"frequency_cm-1": 661, "symmetry": "A1", "relative_intensity": null, "raman_active": true, "kinetic_energy": "O 100%", "motion": "stretches Ti–O"}, {"frequency_cm-1": 674, "symmetry": "E (⊥ c)", "relative_intensity": 10, "raman_active": true, "kinetic_energy": "O 93%", "motion": "stretches Te–O"}, {"frequency_cm-1": 693, "symmetry": "A1", "relative_intensity": null, "raman_active": true, "kinetic_energy": "O 100%", "motion": "stretches Te–O"}]}, "structure": {"cell": {"a": 5.233, "c": 5.748}, "sites": [["Ba", "1a", 0, 0, 0], ["Ti", "1d", "1/3", "2/3", 0.5], ["Te", "1f", "2/3", "1/3", 0.5], ["O", "6l", 0.3937, 0.0057, 0.6904]], "relaxed_in": "r²SCAN", "starting_structure": "a calculated one, made by putting other elements into a structure from the Materials Project or the Crystallography Open Database and relaxing it with the learned potential PET-OMat"}, "ground_state": {"method": "r²SCAN", "program": "dft", "energy_above_hull_meV_per_atom": 0, "magnetic_order": "none"}, "notes_on_the_results": {"notes": ["The second strongest line, at 317 cm⁻¹, is 84% as strong as the strongest, so a small error could make them change places.", "The Born charges, as means over directions and each element's atoms, are 2.89 for Ba, 4.65 for Ti, 4.92 for Te and −2.07 for O. A line's dipole needn't follow from the mean Born charges, since their principal values run from 2.86 to 5.54 for Ti, from 2.80 to 5.97 for Te and from −3.19 to −1.08 for O."]}, "run_times": {"this_property": ["r²SCAN DFPT Γ-point phonons, permittivity and Born charges with their ground state (9 atoms, 5×5×5 k-mesh, further k-points of its own for the field's response): 22 s on 16 vCPUs (AMD EPYC)."]}}